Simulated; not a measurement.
{"series": "Loss of Me-amd from M(Me-amd)2 as a radical, in the gas", "what_changes": "the central atom, M", "about": "These values are gathered from the members' own records, and the series may have further members that aren't given here. A pair of members is compared in the methods that have both. The methods disagree on it if two put it in opposite orders, each by more than any stated margin, and it's otherwise too close to tell if one is within that margin. Signs are counted likewise. A percentage is null where the mean size is within the margin. Agreement between methods doesn't show that they're right.", "quantities": [{"quantity": "the reaction's enthalpy at 298 K, in kJ/mol", "methods_and_checks": [{"for": ["Mg(Me-amd)2", "Ca(Me-amd)2", "Sr(Me-amd)2", "Ba(Me-amd)2", "Zn(Me-amd)2", "Ge(Me-amd)2", "Sn(Me-amd)2"], "about": "Single points, in Gaussian bases, on PBE0-D3(BJ) structures, with shared vibrational and spin–orbit terms. CCSD(T) is in a triple-zeta basis, with MP2's correction to quadruple zeta. A member may never have been made. The check that follows covers only the members that are marked as within it. On 36 measured main-group bond enthalpies (nearly all to H, halogens or alkyls, and none of them to Ga or In), ωB97M-V is off by a mean of 10 kJ/mol (3.1%), and passes the marks that were set beforehand."}, {"for": ["Mn(Me-amd)2", "Fe(Me-amd)2", "Ru(Me-amd)2", "Co(Me-amd)2", "Ni(Me-amd)2", "Pd(Me-amd)2", "Pt(Me-amd)2", "Cu(Me-amd)2"], "about": "Single points, in Gaussian bases, on PBE0-D3(BJ) structures, with shared vibrational and spin–orbit terms. CCSD(T) is in a triple-zeta basis, with MP2's correction to quadruple zeta. A member may never have been made. The check that follows covers only the members that are marked as within it. On 30 measured transition metals' bond enthalpies (nearly all to F, Cl or methyl, and none of them to Zr or Hf), ωB97M-V is off by a mean of 18 kJ/mol (4.8%), and passes the marks that were set beforehand."}], "members": [{"member": "Mg(Me-amd)2", "note": "The DFT code warned of Me-amd in CCSD(T) (reference not lowest), so that method's value is less sure.", "ωB97M-V": 436.7, "PBE0-D3(BJ)": 410.5, "r²SCAN-D4": 406.4, "ωB97M(2)": 426.5, "CCSD(T)": 435.9}, {"member": "Ca(Me-amd)2", "note": "The DFT code warned of Me-amd in CCSD(T) (reference not lowest), so that method's value is less sure.", "ωB97M-V": 426.7, "PBE0-D3(BJ)": 402.9, "r²SCAN-D4": 399.9, "ωB97M(2)": 417.1, "CCSD(T)": 426.4}, {"member": "Sr(Me-amd)2", "note": "The DFT code warned of Me-amd in CCSD(T) (reference not lowest), so that method's value is less sure.", "ωB97M-V": 400.4, "PBE0-D3(BJ)": 376.7, "r²SCAN-D4": 371.8, "ωB97M(2)": 392.3, "CCSD(T)": 401.7}, {"member": "Ba(Me-amd)2", "note": "The DFT code warned of Me-amd in CCSD(T) (reference not lowest), so that method's value is less sure.", "ωB97M-V": 381.7, "PBE0-D3(BJ)": 356.8, "r²SCAN-D4": 350.4, "ωB97M(2)": 372.8, "CCSD(T)": 374.2}, {"member": "Mn(Me-amd)2", "note": "The DFT code warned of Me-amd in CCSD(T) (reference not lowest), so that method's value is less sure.", "ωB97M-V": 386.0, "PBE0-D3(BJ)": 364.9, "r²SCAN-D4": 355.5, "ωB97M(2)": 378.7, "CCSD(T)": 386.5}, {"member": "Fe(Me-amd)2", "note": "The methods disagree on the spin of Fe(Me-amd)2: the triplet is lower in ωB97M(2). Every value is for the quintet. In ωB97M-V the broken-symmetry quartet (a mixture of spins, with ⟨S²⟩ = 4.13 in ωB97M-V) of Fe(Me-amd) is only 3 kJ/mol higher, which is too little to be sure of its spin.", "ωB97M-V": 408.3, "PBE0-D3(BJ)": 384.5, "r²SCAN-D4": 378.2, "ωB97M(2)": 405.9}, {"member": "Ru(Me-amd)2", "note": "The methods disagree on the spin of Ru(Me-amd): the doublet is lower in ωB97M(2). Every value is for the quartet.", "ωB97M-V": 428.2, "PBE0-D3(BJ)": 429.7, "r²SCAN-D4": 434.3, "ωB97M(2)": 461.7}, {"member": "Co(Me-amd)2", "note": "The methods disagree on the spin of Co(Me-amd)2: the doublet is lower in r²SCAN-D4 and ωB97M(2). Every value is for the quartet.", "ωB97M-V": 395.8, "PBE0-D3(BJ)": 393.0, "r²SCAN-D4": 382.7, "ωB97M(2)": 389.3}, {"member": "Ni(Me-amd)2", "note": "ωB97M-V's reaction energy is 43 kJ/mol below CCSD(T)'s 402 (both electronic), so the main value is unsure. The DFT code warned of Ni(Me-amd) in CCSD(T) (large singles), so that method's value is less sure. The DFT code warned of Me-amd in CCSD(T) (reference not lowest), so that method's value is less sure.", "ωB97M-V": 346.1, "PBE0-D3(BJ)": 343.9, "r²SCAN-D4": 368.8, "ωB97M(2)": 389.4, "CCSD(T)": 389.2}, {"member": "Pd(Me-amd)2", "note": "ωB97M-V's reaction energy is 38 kJ/mol below CCSD(T)'s 369 (both electronic), so the main value is unsure. The DFT code warned of Me-amd in CCSD(T) (reference not lowest), so that method's value is less sure.", "ωB97M-V": 317.4, "PBE0-D3(BJ)": 325.6, "r²SCAN-D4": 337.1, "ωB97M(2)": 356.3, "CCSD(T)": 355.7}, {"member": "Pt(Me-amd)2", "note": "The DFT code warned of Me-amd in CCSD(T) (reference not lowest), so that method's value is less sure.", "ωB97M-V": 448.3, "PBE0-D3(BJ)": 454.0, "r²SCAN-D4": 444.5, "ωB97M(2)": 480.0, "CCSD(T)": 470.0}, {"member": "Cu(Me-amd)2", "ωB97M-V": 266.7, "PBE0-D3(BJ)": 278.9, "r²SCAN-D4": 292.4, "ωB97M(2)": 257.8}, {"member": "Zn(Me-amd)2", "note": "The DFT code warned of Me-amd in CCSD(T) (reference not lowest), so that method's value is less sure.", "ωB97M-V": 357.8, "PBE0-D3(BJ)": 344.0, "r²SCAN-D4": 336.8, "ωB97M(2)": 366.5, "CCSD(T)": 378.8}, {"member": "Ge(Me-amd)2", "note": "The DFT code warned of Me-amd in CCSD(T) (reference not lowest), so that method's value is less sure.", "ωB97M-V": 295.8, "PBE0-D3(BJ)": 282.7, "r²SCAN-D4": 274.3, "ωB97M(2)": 305.8, "CCSD(T)": 296.9}, {"member": "Sn(Me-amd)2", "note": "The DFT code warned of Me-amd in CCSD(T) (reference not lowest), so that method's value is less sure.", "ωB97M-V": 300.7, "PBE0-D3(BJ)": 287.1, "r²SCAN-D4": 281.4, "ωB97M(2)": 309.4, "CCSD(T)": 303.1}], "agreement": {"margin": 4.0, "all methods": {"on_each_member's_sign": {"agree": 15, "disagree": 0}, "on_each_pair's_order": {"agree": 91, "disagree": 9, "too_close_to_tell": 5}}, "PBE0-D3(BJ) against ωB97M-V": {"on_each_member's_sign": {"agree": 15, "disagree": 0}, "on_each_pair's_order": {"agree": 99, "disagree": 3, "too_close_to_tell": 3}, "mean_difference": -10.8, "mean_absolute_difference_as_percent_of_the_mean_size": 3.9, "mean_absolute_difference_in_changes_between_members_as_percent_of_their_mean_size": 23.5}, "r²SCAN-D4 against ωB97M-V": {"on_each_member's_sign": {"agree": 15, "disagree": 0}, "on_each_pair's_order": {"agree": 94, "disagree": 8, "too_close_to_tell": 3}, "mean_difference": -12.1, "mean_absolute_difference_as_percent_of_the_mean_size": 5.9, "mean_absolute_difference_in_changes_between_members_as_percent_of_their_mean_size": 35.0}, "ωB97M(2) against ωB97M-V": {"on_each_member's_sign": {"agree": 15, "disagree": 0}, "on_each_pair's_order": {"agree": 96, "disagree": 4, "too_close_to_tell": 5}, "mean_difference": 7.53, "mean_absolute_difference_as_percent_of_the_mean_size": 4.2, "mean_absolute_difference_in_changes_between_members_as_percent_of_their_mean_size": 32.8}, "CCSD(T) against ωB97M-V": {"on_each_member's_sign": {"agree": 11, "disagree": 0}, "on_each_pair's_order": {"agree": 51, "disagree": 3, "too_close_to_tell": 1}, "mean_difference": 11.0, "mean_absolute_difference_as_percent_of_the_mean_size": 3.4, "mean_absolute_difference_in_changes_between_members_as_percent_of_their_mean_size": 29.2}}}]}